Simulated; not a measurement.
{"formula": "PdPtAl", "space_group": "Pnma", "property": "plasma frequency and Fermi velocity", "method": {"name": "r²SCAN", "program": "The DFT code and BoltzTraP2 26.3.1", "known_error": "In our tests on 28 metals, its plasma frequencies missed the measured ones by 13% in the median and were mostly too high, most of all in the magnets Fe and FeSn, at 1.7 and 2.6 times the measured."}, "notes": ["BoltzTraP2 interpolated the bands from 507 irreducible k-points. The sums over the Fermi surface are at 300 K, without spin–orbit coupling. The plasma frequency is Drude's, unscreened. All electrons are taken to have one mean free path λ, which isn't calculated. Correlations that make electrons heavier are left out."], "structure": {"cell": {"a": 5.41, "b": 4.076, "c": 7.865}, "sites": [["Pd", "4c", 0.1609, 0.25, 0.0678], ["Pt", "4c", 0.0429, 0.25, 0.7129], ["Al", "4c", 0.1859, 0.25, 0.3983]], "relaxed_in": "r²SCAN", "starting_structure": "a calculated one from the Open Quantum Materials Database"}, "values": {"plasma_frequency_eV": 4.79, "rms_fermi_velocity_1e5_m_per_s": 6.23, "resistivity_times_mean_free_path_1e-16_ohm_m2": 14.5, "lowest_plasma_frequency_eV": 3.44, "highest_plasma_frequency_eV": 5.89, "resistivity_times_mean_free_path_along_best_axis_1e-16_ohm_m2": 11.1, "resistivity_times_mean_free_path_along_worst_axis_1e-16_ohm_m2": 24.7}, "ground_state": {"method": "r²SCAN", "program": "dft", "energy_above_hull_meV_per_atom": 19, "magnetic_order": "none"}, "notes_on_the_results": {"notes": ["The plasma frequency is 5.89 eV along c, 4.73 along b and 3.44 along a, with a root mean square of 4.79. On their own k-mesh, these sums have 0.33 states per eV and atom at the Fermi level.", "The resistivity times λ is 11.1 × 10⁻¹⁶ Ω m² along c, 13.1 along b and 24.7 along a, with a harmonic mean of 14.5.", "The remaining notes are on the crystal's structure and ground state.", "The crystal lies 19 meV per atom above another structure of this formula, one from our own calculations in space group Pnma too but with its atoms arranged differently."]}, "run_times": {"this_property": ["r²SCAN single point with band energies, 5 runs (12 atoms, 280 k-points): from 11 s (bands at 84 k-points) to 29 s (bands at 507 k-points) on 16 vCPUs, summing to 89 s.", "BoltzTraP2, band interpolation and Boltzmann transport, 3 runs (12 atoms, 6 bands): from 6 s (84 irreducible k-points) to 7 s (507 irreducible k-points) on 4 vCPUs (Intel Xeon), summing to 19 s.", "Together these used 25 vCPU-minutes."]}}